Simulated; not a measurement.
{"formula": "CoFeRhO4", "space_group": "P4_122", "property": "band gap and magnetic moments under pressure", "method": {"name": "r²SCAN+U (U = 2.3 eV on Co and 2.5 eV on Fe), from cells of slightly less and more volume with the shape and atoms relaxed, at 0 K", "program": "dft", "known_error": "In our tests of r²SCAN on nine mostly stiff crystals without moments, the gap's dE/d ln V was on average 1.0 eV from the measured one and its dE/dP 7 meV per GPa, though a soft crystal's error per GPa can be many times that, and those tests say nothing of a magnet's slopes."}, "notes": ["The remaining notes are on the crystal's structure and ground state.", "In our tests on oxides, the gap in r²SCAN with a U missed measured ones by 0.5 eV on average, and was about as often too wide as too narrow.", "r²SCAN+U can choose the wrong magnetic order, or give one to a crystal that really has none."], "caution": "Some of these results are doubtful; see the notes after them.", "structure": {"cell": {"a": 5.989, "c": 8.491}, "sites": [["Co", "4c", 0.2536, 0.2536, 0.375], ["Fe", "4a", 0, 0.2468, 0], ["Rh", "4b", 0.5, 0.244, 0], ["O", "8d", 0.013, 0.2462, 0.7609], ["O", "8d", 0.2487, 0.4761, 0.9906]], "relaxed_in": "r²SCAN+U (U = 2.3 eV on Co and 2.5 eV on Fe)", "starting_structure": "a calculated one from the Open Quantum Materials Database"}, "values": {"gap_slope_with_pressure_meV_per_GPa": -0.8, "gap_slope_with_log_volume_eV": 0.15, "least_direct_gap_slope_with_log_volume_eV": -0.04, "log_moment_slope_with_log_volume": 0.16, "hydrostatic_bulk_modulus_GPa": 192}, "ground_state": {"method": "r²SCAN+U", "program": "dft", "energy_above_hull_meV_per_atom": 0, "band_gap_eV": 1.38, "magnetic_order": "ferrimagnetic"}, "notes_on_the_results": {"notes": ["With 2% less and more volume (steps of 0.02 in ln V), and the shape and atoms relaxed, in the same magnetic order, the pressure changes by +4.02 and −3.68 GPa, which is a bulk modulus of 192 GPa. Each 1% of volume changes a by 0.35% and c by 0.31%.", "The r²SCAN+U gap changes by −4 meV when squeezed and by +3 meV when stretched, so dE/d ln V is 0.15 eV and dE/dP is −0.8 meV per GPa.", "The least direct gap changes by 0 meV when squeezed and by −2 meV when stretched, so its dE/d ln V is −0.04 eV and its dE/dP is 0.2 meV per GPa. The two sides differ, so that slope is rough.", "The integral of the spin density's size, which is 1.08 μB per atom, changes by −0.33% when squeezed and by +0.32% when stretched, so d ln m/d ln V is 0.16. The net moment doesn't change.", "A slope of under 1 eV in the volume is within the method's error, so even its sign is unsure."]}, "run_times": {"this_property": ["r²SCAN+U relaxation in a fixed cell, 5 runs (28 atoms, 150 k-points, spin-polarised): from 30 s (2 steps) to 2.4 min (3 steps) on 16 vCPUs, summing to 8.5 min.", "r²SCAN+U single point with band energies, 3 runs (28 atoms, 150 k-points, bands at 19 k-points, spin-polarised): 29 to 66 s each on 16 vCPUs, summing to 2.7 min.", "Together these used 3.0 vCPU-hours."]}}